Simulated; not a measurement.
{"formula": "CsSbS2", "space_group": "P2_1/c", "property": "a U for most anions' p and metals' d shells, and the gap", "method": {"name": "ACBN0, starting from the crystal as relaxed in r²SCAN+rVV10", "program": "Octopus 16.4; Quantum ESPRESSO 7.5", "run_in": "PBEsol+U by ACBN0", "as_run": ["Octopus calculated a U, less its J, for each shell below, from its own orbitals and occupations by ACBN0, self-consistently in PBEsol, without spin or spin–orbit coupling and with no atom moved."], "by_quantity": ["band gap: PBEsol with ACBN0's U's"], "in_general": "ACBN0 gives most anions' p shells and most metals' filled or filling d shells a U, from their Hartree–Fock energy, self-consistently in PBEsol without spin–orbit coupling. Its orbitals aren't orthogonalised, which can change gaps by 1 eV. A magnet starts from its ground state's order, and its orbitals' states aren't searched. On 67 crystals, four magnetic, our tests missed measured gaps by 0.5 eV on average, and by up to 2.4. Octopus calculates the U's and the bands, and Quantum ESPRESSO checks the gap with the same U's. Our own scripts read the gaps from them."}, "notes": ["Octopus calculated a U, less its J, for each shell below, from its own orbitals and occupations by ACBN0, self-consistently in PBEsol, without spin or spin–orbit coupling and with no atom moved.", "The band edges were sought on the k-mesh, and at the ground state's own edges and nearest valleys."], "structure": {"cell": {"a": 7.539, "b": 9.802, "c": 7.121, "beta": 102.32}, "sites": [["Cs", "4e", 0.1564, 0.0688, 0.2896], ["Sb", "4e", 0.4059, 0.6675, 0.3617], ["S", "4e", 0.1849, 0.7452, 0.547], ["S", "4e", 0.3174, 0.0655, 0.8019]], "relaxed_in": "r²SCAN+rVV10", "starting_structure": "a measured one from the Crystallography Open Database"}, "values": {"band_gap_by_ACBN0_in_eV": 2.11, "mean_U_of_the_most_electronegative_anion's_p_shell_by_ACBN0_in_eV": 3.3}, "notes_on_the_results": {"notes": ["Hubbard U: Sb 4d 18.27, S1 3p 3.20 and S2 3p 3.46 eV. No other shell gets one. A state counts towards a U by its share on that shell, so the U is smaller, often by half, where the shell's band mixes with another.", "Band gap: those U's give 2.11 eV (Quantum ESPRESSO, which checks it, gives 2.11 eV). It is indirect, and the least direct one is 2.33 eV. In plain PBEsol, on the same structure, the gap is 1.71 eV."]}, "run_times": {"this_calculation": ["Octopus, PBEsol ACBN0 self-consistent DFT+U ground state with a second run without U (16 atoms, 2×2×2 k-mesh, 42×44×58 real-space grid): 47 min on 16 vCPUs (Intel Xeon)."]}}